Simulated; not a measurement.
{"formula": "Ba3Y4O9", "space_group": "R32", "property": "dielectric response", "method": {"name": "r²SCAN perturbation theory, at 0 K", "program": "dft", "known_error": "In our tests against measurements, in r²SCAN, electronic permittivities of main-group and closed-shell compounds were typically 4% too high (65 crystals)."}, "notes": ["The indices and the reflectance, at normal incidence, hold well below the gap and above the vibrations, and the polarisability is by Clausius and Mossotti's relation. A single permittivity is a mean over directions, and the single index and the reflectance follow from the mean electronic permittivity. The principal indices are listed lowest first, and the birefringence is their spread.", "Tensors have x along a and y in the plane of a and b, and a Born tensor is that of the atom at its site's listed position, with a row for each direction of the field. An element's sites are numbered in the structure's order.", "The listed frequencies are harmonic, at Γ and transverse, with each degenerate set given once. Stability away from Γ wasn't calculated.", "The remaining notes are on the crystal's structure and ground state.", "The gap in r²SCAN is typically 20 to 30% too narrow, by our tests."], "caution": "Some of these results are doubtful; see the notes after them.", "structure": {"cell": {"a": 6.096, "c": 25.438}, "sites": [["Ba", "3a", 0, 0, 0], ["Ba", "6c", 0, 0, 0.4169], ["Y", "6c", 0, 0, 0.1565], ["Y", "6c", 0, 0, 0.2819], ["O", "9d", 0.4357, 0, 0], ["O", "18f", 0.0138, 0.5694, 0.4437]], "relaxed_in": "r²SCAN", "starting_structure": "a calculated one from the Materials Project"}, "values": {"static_permittivity": null, "electronic_permittivity": 3.9, "ionic_permittivity": null, "refractive_index": 1.98, "principal_refractive_indices": [1.968, 1.968, 1.991], "birefringence": 0.023, "reflectance_below_the_gap": 0.107, "electronic_polarisability_Å3_per_formula_unit": 32.0, "static_permittivity_tensor": null, "electronic_permittivity_tensor": [[3.87, 0, 0], [0, 3.87, 0], [0, 0, 3.96]], "born_charges_e": [{"site": "Ba1", "mean": 2.73, "tensor": [[2.94, 0, 0], [0, 2.94, 0], [0, 0, 2.3]]}, {"site": "Ba2", "mean": 2.67, "tensor": [[2.82, 0.02, 0], [-0.02, 2.82, 0], [0, 0, 2.36]]}, {"site": "Y1", "mean": 3.41, "tensor": [[3.21, 0, 0], [0, 3.21, 0], [0, 0, 3.81]]}, {"site": "Y2", "mean": 3.89, "tensor": [[3.69, 0.06, 0], [-0.06, 3.69, 0], [0, 0, 4.27]]}, {"site": "O1", "mean": -2.62, "tensor": [[-2.2, 0, 0], [0, -3.05, -0.4], [0, -0.55, -2.6]]}, {"site": "O2", "mean": -2.47, "tensor": [[-2.71, -0.43, 0.37], [-0.43, -2.13, 0.39], [0.28, 0.42, -2.57]]}], "infrared_active_frequencies_cm-1": [12, 80, 83, 110, 116, 136, 148, 157, 178, 218, 231, 245, 252, 257, 285, 319, 327, 401, 436, 476, 483, 541, 663], "permittivity_that_each_adds": null, "other_optical_frequencies_cm-1": [108, 166, 198, 228, 261, 389, 607], "highest_polar_longitudinal_frequency_cm-1": 664}, "ground_state": {"method": "r²SCAN", "program": "dft", "energy_above_hull_meV_per_atom": 24, "magnetic_order": "none"}, "notes_on_the_results": {"notes": ["The static permittivity is too unsure to count as a result. A polar vibration, at 12 cm⁻¹, is too near zero to tell whether the crystal would distort, since for such a vibration a real frequency under 20 cm⁻¹ can't be told from an imaginary one. As calculated, the static permittivity would be 20.0 in the plane of a and b and 238 along c, with a mean of 92.7. The polar vibrations' mean frequency, weighted by what each adds and taken over inverse squares, is only roughly 13 cm⁻¹.", "The lowest optical vibration's kinetic energy is 81% Ba and 12% O, and the highest one's 97% O.", "The remaining notes are on the crystal's structure and ground state.", "The crystal's relaxation began in space group R3 with 16 atoms in the primitive cell, and ended within 0.03 Å of the higher symmetry of space group R32."]}, "run_times": {"this_property": ["r²SCAN DFPT Γ-point phonons, permittivity and Born charges with their ground state (16 atoms, 32 k-points, 144-point k-mesh for the field's response in a reduced basis): 13 min on 16 vCPUs (Intel Xeon)."]}}